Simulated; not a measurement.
{"property": "formation energy and charge levels of a defect in a 2D semiconductor or insulator", "host": "monolayer WS₂ (2H)", "formula": "WS2", "defect": "Ta on a site of W", "symbol": "Ta_W", "series": ["Atoms on a site of W, in monolayer WS₂, with what is put in changing", "Monolayers with Ta on the site of a cation, with the host changing", "Ta_W in monolayer WS₂, with the biaxial strain changing"], "method": "Plane-wave PAW DFT in our DFT code, on a free-standing monolayer that repeats only in its plane, with no symmetry and no vibrations. r²SCAN+rVV10 made 54 rough relaxations in a cell of 48 sites at one k-point, from different sites, remade bonds, random moves and net spins, and from the lowest neutral shapes among 120 relaxations in the learned potential PET-MAD and in another. r²SCAN+rVV10 relaxed the lowest few at each charge in the main cell of 108 sites at Γ, and HSE06, which has no dispersion here, relaxed the lowest few of those, and each charge's shape at the next. r²SCAN+rVV10 also tried HSE06's lowest. rev-vdW-DF2 relaxed only r²SCAN+rVV10's lowest, or failing that HSE06's. Each of these three functionals has its own lattice, which is held. Forces were brought under 0.025 eV/Å. The charges from −2 to +2 were tried. The screened hybrid is a single point on HSE06's structure. It is r²SCAN with a share of exact exchange that follows the sheet's calculated screening, from 7% at short range to 100% at long range. Spin–orbit coupling is only in the values that name it, which are single points with any moment along the normal. Each listed charge's lowest state in the main cell was tested by our DFT code's search for lower electronic states. A charged cell is corrected to a lone defect by our own form of the dielectric-slab correction (after Komsa and others, Phys. Rev. X 4, 031044), with r²SCAN+rVV10's static polarisabilities and the far atoms' potentials.", "lab_check_and_known_error": "This kind missed its lab check for levels, sites and ionisation energies, and passed it for the type of doping. The levels were measured by tunnelling in Mo and W dichalcogenides on substrates, while these sheets are free, and are themselves uncertain by 0.1 to 0.35 eV. With spin–orbit shifts added, HSE06's one-electron levels missed 21 measured depths by 0.30 eV on average (14% of the gap, against a mark of 10%), mostly by being shallower, and ordered 87% of clearly different pairs rightly. Its charge transition levels missed 12 by 0.29 eV (15%), the screened hybrid's by 0.27 (14%), and both ordered only 55% rightly. HSE06 had the measured type of doping in 24 of 26 cases, and the site, shape or spin in 10 of 14, some of them measured on thicker crystals, and two hosts' ionisation energies missed by 3% on average. Before doubtful measurements were set aside those were 25 of 29, 10 of 15 and, for three hosts, 6%. No formation energy was checked against a measurement. In r²SCAN+rVV10, and mostly in Mo and W dichalcogenides, a cell about twice as large moved formation energies and levels by 0.02 eV on average (under 1% of the mean energy or gap), though a shallow carrier's can move by 0.2. In that functional VASP repeated 49 formation energies to 0.02 eV on average (0.7% of their mean size), and 99 levels to under 0.01 eV (0.3% of the gap). In 59 cases from across this kind, a search with three times the starts found an HSE06 state that was over 0.1 eV lower (4% of a typical gap) at 10 of 195 charges, by up to 0.85 eV, though at none in a Mo or W dichalcogenide.", "definitions": "A defect counts as named while its guests stay near their sites and no other atom leaves its own by most of a bond. Other defects of the same atoms, such as swaps, weren't searched in full. Charge transition levels are thermodynamic, between the lowest shapes and spins found at each charge, and include the weakly screened energy of charging a sheet in vacuum. Of the band gaps, only the screened hybrid's and G₀W₀'s have that energy too, so a level just beyond another method's edge (a negative depth) can be inside a free sheet's gap. The screened hybrid's depths can be a few tenths of an eV too large, as its gap is mostly wider than G₀W₀'s and lacks spin–orbit coupling. A substrate or a dielectric would narrow the gap, and make donors and acceptors shallower. A carrier spreads over the cell if its mean weight on the outer half of the atoms is over 60% of that on all. A charge that is only such a carrier isn't counted, and a method that doesn't hold a charge has no value for its levels. A defect that is positive at mid-gap acts as a donor, and one that is negative as an acceptor, while a neutral one may still be a deep trap. There two charges are given where a level lies within 0.1 eV, and a neutral defect's spread carrier counts as given up. The screening length is 2π times the in-plane polarisability. One-electron levels are Kohn–Sham eigenvalues above that method's valence band, aligned by the far atoms with no charge correction. They're among the ten bands on either side of the last filled one, less those that spread over the cell. Without spin or spin–orbit coupling each holds two electrons. HSE06's solid reservoirs have r²SCAN+rVV10's cells, which are scaled to its own minimum unless they hold layers, chains or molecules. In a limit that is rich in one of the host's elements, the monolayer sets the other's, and no further compound is considered. A method in which the monolayer is unstable against its elements has no such limits. Heights count from the bent sheet, and nearest atoms are in Å from the defect's middle, with z along the normal. Moments are Hirshfeld's. A small v is a vacancy.", "notes": ["At the charge +2, HSE06 didn't hold a further hole at the defect.", "At the charge -2, r²SCAN+rVV10 didn't hold a further electron at the defect.", "In the screened hybrid the charge +1 is stable over less than 0.15 eV, which is within the method's error."], "host_values": {"lattice_constants_Å": {"HSE06": [3.159], "r²SCAN+rVV10": [3.17], "rev-vdW-DF2": [3.173]}, "bonds_in_HSE06_Å": {"W–S": [2.4]}, "band_gap_eV": {"HSE06": 2.36, "screened hybrid": 2.93, "r²SCAN+rVV10": 1.97, "rev-vdW-DF2": 1.86, "r²SCAN+rVV10 with spin–orbit coupling": 1.71, "G₀W₀ from r²SCAN, on HSE06's structure": 2.7}, "valence_band_from_the_vacuum_eV": {"HSE06": -6.11, "screened hybrid": -6.43, "r²SCAN+rVV10": -5.95, "rev-vdW-DF2": -5.93, "r²SCAN+rVV10 with spin–orbit coupling": -5.72}, "static_screening_length_in_r²SCAN+rVV10_Å": 37.7, "formation_energy_eV_per_formula_unit": {"HSE06": -2.74, "r²SCAN+rVV10": -2.55, "rev-vdW-DF2": -2.49}}, "formation_energy_when_neutral_eV": {"from bcc Ta and bcc W": {"HSE06": -0.5, "r²SCAN+rVV10": -0.57, "rev-vdW-DF2": -0.42}, "on the two limits": "They are lower bounds, since a guest's own compounds with the host's elements may form first, which can raise them by several eV.", "W-rich, with Ta from bcc Ta": {"HSE06": -0.5, "r²SCAN+rVV10": -0.57, "rev-vdW-DF2": -0.42}, "S-rich, with Ta from bcc Ta": {"HSE06": -3.25, "r²SCAN+rVV10": -3.12, "rev-vdW-DF2": -2.91}}, "charge_with_the_Fermi_level_at_mid_gap": {"HSE06": "-1", "screened hybrid": "-1", "r²SCAN+rVV10": "-1", "rev-vdW-DF2": "-1"}, "charges_stable_within_the_gap": {"HSE06": [0, -1], "screened hybrid": [1, 0, -1]}, "charge_transition_levels": [{"transition": "(+1/0)", "caution": "Some of these results are doubtful; see the notes after them.", "from_the_vacuum_eV": {"HSE06": -6.36, "screened hybrid": -6.36, "r²SCAN+rVV10": -6.23}, "above_the_valence_band_eV": {"HSE06": -0.25, "screened hybrid": 0.07, "r²SCAN+rVV10": -0.28}, "below_the_conduction_band_eV": {"HSE06": 2.61, "screened hybrid": 2.86, "r²SCAN+rVV10": 2.25}, "notes_on_the_results": {"caution": ["The defect overlaps its images, so this value depends on the cell's size. In r²SCAN+rVV10 it moves by -0.12 eV from Γ to the zone's boundary."]}}, {"transition": "(0/-1)", "caution": "Some of these results are doubtful; see the notes after them.", "from_the_vacuum_eV": {"HSE06": -5.48, "screened hybrid": -5.48, "r²SCAN+rVV10": -5.41, "rev-vdW-DF2": -5.44, "r²SCAN+rVV10 with spin–orbit coupling": -5.28}, "above_the_valence_band_eV": {"HSE06": 0.63, "screened hybrid": 0.95, "r²SCAN+rVV10": 0.55, "rev-vdW-DF2": 0.49, "r²SCAN+rVV10 with spin–orbit coupling": 0.44}, "below_the_conduction_band_eV": {"HSE06": 1.73, "screened hybrid": 1.98, "r²SCAN+rVV10": 1.43, "rev-vdW-DF2": 1.37, "r²SCAN+rVV10 with spin–orbit coupling": 1.27}, "notes_on_the_results": {"caution": ["In r²SCAN+rVV10 with spin–orbit coupling a carrier spreads over the cell, unlike in HSE06."]}}], "agreement_of_the_methods": "HSE06, r²SCAN+rVV10 and rev-vdW-DF2 agree on the sign of the formation energy from the elements, and span 0.15 eV, or 26% of the largest. HSE06, screened hybrid, r²SCAN+rVV10 and rev-vdW-DF2 agree on its charge at mid-gap. From the vacuum, the 3 functionals' (+1/0) levels span 0.13 eV, or 6% of HSE06's gap. From the vacuum, the 4 functionals' (0/-1) levels span 0.07 eV, or 3% of HSE06's gap.", "states": [{"charge": 1, "method": "HSE06", "net_spin_μB": 0, "structure": "One Ta lies 0.07 Å sideways from a site of W, with 6 S at 2.41 (×2) and 2.46 (×4) Å and 6 W at 3.12 (×2), 3.17 (×2) and 3.28 (×2) Å.", "Bader_charges_e": ["Ta +1.87"], "one_electron_levels_in_the_gap_eV": {"HSE06": ["0.27: empty, 57% on W, 36% on S, 7% on Ta"]}, "charge_correction_eV": 0.73, "nearest_atoms": ["Ta 0.00 0.00 0.00", "S 1.57 -0.91 1.58", "S 1.57 -0.91 -1.58", "S -0.07 1.90 1.55", "S -1.68 -0.89 1.55", "S -0.07 1.90 -1.55", "S -1.68 -0.89 -1.55", "W 3.12 0.05 0.00", "W 1.51 -2.73 0.00", "W 1.53 2.78 0.00", "W -1.64 -2.71 0.00", "W -3.28 0.00 0.00", "W -1.64 2.84 0.00"]}, {"charge": 0, "method": "HSE06", "net_spin_μB": 1, "structure": "One Ta lies 0.05 Å sideways from a site of W, with 6 S at 2.42 (×2) and 2.45 (×4) Å and 6 W at 3.14 (×2), 3.18 (×2) and 3.25 (×2) Å.", "largest_moments_μB": ["W 0.20", "W 0.20", "Ta 0.13"], "Bader_charges_e": ["Ta +1.87"], "one_electron_levels_in_the_gap_eV": {"HSE06": ["0.45: down, empty, 52% on W, 37% on S, 11% on Ta"], "r²SCAN+rVV10 with spin–orbit coupling": []}, "nearest_atoms": ["Ta 0.00 0.00 0.00", "S 1.58 -0.92 1.58", "S 1.59 -0.92 -1.58", "S -0.05 1.89 1.56", "S -1.66 -0.91 1.56", "S -0.04 1.89 -1.56", "S -1.66 -0.91 -1.56", "W 1.54 -2.73 0.00", "W 3.14 0.03 0.00", "W 1.55 2.77 0.00", "W -1.63 -2.73 0.00", "W -3.25 0.00 0.00", "W -1.62 2.82 0.00"]}, {"charge": -1, "method": "HSE06", "net_spin_μB": 0, "structure": "One Ta lies on a site of W, with 6 S at 2.44 Å and 6 W at 3.18 Å.", "Bader_charges_e": ["Ta +1.85"], "one_electron_levels_in_the_gap_eV": {"HSE06": ["0.10: filled, 48% on W, 42% on S, 10% on Ta"], "r²SCAN+rVV10 with spin–orbit coupling": []}, "charge_correction_eV": 0.79, "nearest_atoms": ["Ta 0.00 0.00 0.00", "S 0.00 1.86 1.57", "S 0.00 1.86 -1.57", "S 1.61 -0.93 -1.57", "S -1.61 -0.93 1.57", "S -1.61 -0.93 -1.57", "S 1.61 -0.93 1.57", "W 1.59 2.75 0.00", "W -1.59 2.75 0.00", "W 1.59 -2.75 0.00", "W 3.18 0.00 0.00", "W -3.18 0.00 0.00", "W -1.59 -2.75 0.00"]}], "run_times": ["r²SCAN+rVV10 single point in our DFT code (48 atoms): 13 s on 4 vCPUs (AMD EPYC).", "r²SCAN+rVV10 rough relaxations of the search, up to eight in turn, in our DFT code, 14 runs (48 atoms): 35 to 2,621 s each on 4 vCPUs (AMD EPYC, Intel Xeon).", "relaxations with a learned potential, and not DFT (48 atoms): 9 s on one shared H100.", "relaxations with the learned potential PET-MAD, and not DFT (48 atoms): 48 s on 16 vCPUs (Intel Xeon).", "r²SCAN+rVV10 single point in our DFT code, 5 runs (108 atoms): 21 to 43 s each on 16 vCPUs (AMD EPYC).", "r²SCAN+rVV10 relaxation in our DFT code, 6 runs (108 atoms): 31 to 218 s each on 16 vCPUs (AMD EPYC, Intel Xeon).", "HSE06 single point in our DFT code (108 atoms): 15 s on one H200.", "HSE06 relaxation in our DFT code, 6 runs (108 atoms): 83 to 950 s each on 16 vCPUs (AMD EPYC, Intel Xeon).", "HSE06 search for a lower electronic state in our DFT code, 3 runs (108 atoms): 596 to 3,123 s each on 16 vCPUs (AMD EPYC).", "r²SCAN+rVV10 search for a lower electronic state in our DFT code, 3 runs (108 atoms): 135 to 231 s each on 16 vCPUs (AMD EPYC).", "screened hybrid single point in our DFT code (108 atoms): 20 s on one H200.", "screened hybrid single point with a search for a lower electronic state in our DFT code, 3 runs (108 atoms): 785 to 2,274 s each on 16 vCPUs (AMD EPYC).", "rev-vdW-DF2 single point in our DFT code (108 atoms): 19 s on 16 vCPUs (AMD EPYC).", "rev-vdW-DF2 relaxation with a search for a lower electronic state in our DFT code, 3 runs (108 atoms): 30 to 110 s each on 16 vCPUs (AMD EPYC).", "r²SCAN+rVV10 spin–orbit single point in our DFT code (108 atoms): 9 s on one H200.", "r²SCAN+rVV10 spin–orbit single point with a search for a lower electronic state in our DFT code, 3 runs (108 atoms): 108 to 296 s each on 32 vCPUs (AMD EPYC)."]}